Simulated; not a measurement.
{"formula": "VPd2Pt9", "space_group": "P4/mmm", "property": "electric field gradients and quadrupole couplings", "method": {"name": "r²SCAN", "program": "our DFT code", "known_error": "In our tests on 74 crystals, none a known magnet or with a U, 83 quadrupole couplings lay typically 10% from the measured ones, but small ones can be far off, and in four salts with nearly degenerate d orbitals Fe's Mössbauer splittings were mostly 1.6 to 3 times too large."}, "notes": ["The gradients are for atoms at rest. Vzz is the tensor's principal value of largest size. A coupling is the size of eQVzz/h, for the isotope's tabulated quadrupole moment Q (Stone, IAEA, INDC(NDS)-0833, 2021). A site's number counts its element's sites in the structure's order. The gradients are calculated with harder PAW data than usual, which can change the gradients at elements other than Pt by about a tenth.", "Spin–orbit coupling is left out, which can move the gradients at and beside Pt. In our tests it moved some heavy elements' by next to nothing, and Bi's in Bi₂Se₃ by over half.", "The gradients are those of the magnetic state, whose order, uneven filling of the orbitals or slight distortion can give a site a gradient or an asymmetry that the structure's symmetry forbids. Where it makes a site's atoms differ, the largest is given. An NQR line leaves out the hyperfine field of that order, which would split it.", "The remaining notes are on the crystal's structure and ground state.", "r²SCAN can give a metal moments that are too large, or that the real one lacks, and can choose the wrong order."], "caution": "Some of these results are doubtful; see the notes after them.", "structure": {"cell": {"a": 3.906, "c": 11.807}, "sites": [["V", "1a", 0, 0, 0], ["Pd", "2g", 0, 0, 0.3322], ["Pt", "1c", 0.5, 0.5, 0], ["Pt", "2e", 0, 0.5, 0.5], ["Pt", "2h", 0.5, 0.5, 0.3296], ["Pt", "4i", 0, 0.5, 0.16]], "relaxed_in": "r²SCAN", "starting_structure": "a calculated one from the Alexandria database"}, "values": {"sites": {"V": {"Vzz_1e21_V_per_m2": -2.32, "asymmetry": 0.0, "isotope": "51V", "quadrupole_coupling_size_MHz": 2.91, "highest_NQR_line_MHz": 0.625}, "Pd": {"Vzz_1e21_V_per_m2": -1.68, "asymmetry": 0.0, "isotope": "105Pd", "quadrupole_coupling_size_MHz": 26.8, "highest_NQR_line_MHz": 8.05}}}, "ground_state": {"method": "r²SCAN", "program": "our DFT code", "energy_above_hull_meV_per_atom": 9, "magnetic_order": "ferromagnetic"}, "notes_on_the_results": {"notes": ["At Pt2, a coarser mesh of k-points changes the gradient by 6%.", "At Pt4, a coarser mesh of k-points changes the gradient by 5%.", "By Löwdin's projections, Pt1's d orbitals hold 8.90 electrons, and dxy + dx²−y² − (dxz + dyz)/2 − dz² is +0.02, with z along the axis of Vzz; Pt2's d orbitals hold 8.97 electrons, and dxy + dx²−y² − (dxz + dyz)/2 − dz² is +0.08, with z along the axis of Vzz; Pt4's d orbitals hold 8.94 electrons, and dxy + dx²−y² − (dxz + dyz)/2 − dz² is +0.05, with z along the axis of Vzz. These counts move charge from anions to cations, so they compare only between sites with like neighbours, and to about 0.03 electron. A positive imbalance makes Vzz more positive, but uneven p orbitals, which aren't counted, often outweigh it.", "The gradient at Pd, Pt1, Pt2, Pt3 and Pt4 is what is left of large parts that cancel. In our repeats of gradients over 0.3 × 10²¹ V/m² that passed our other checks, our DFT code's and VASP's sizes differed by over a quarter at 3 of 36 sites of Pd and 12 of 55 of Pt.", "At V and Pd, a coarser mesh of k-points may change the gradient by up to a quarter, or by 0.04 × 10²¹ V/m² where it is small."]}, "run_times": {"this_property": ["Our DFT code, r²SCAN single point with electric field gradients, 2 runs (12 atoms, spin-polarised, 800 eV cutoff): 79 s (486 k-points) and 2.3 min (1,024 k-points) on 16 vCPUs (AMD EPYC).", "Our DFT code, r²SCAN single point (12 atoms, 800 k-points, spin-polarised): 35 s on 16 vCPUs (AMD EPYC).", "Together these used 67 vCPU-minutes."]}}